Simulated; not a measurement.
{"formula": "K3SmAs2S8", "space_group": "C2/c", "property": "the gap and the moments in HISS, a hybrid with two range separations", "method": {"name": "a middle-range hybrid, starting from the crystal as relaxed in r²SCAN+rVV10", "program": "dft", "run_in": "HISS", "in_general": "HISS has exact exchange only at middle range (Lucero et al., 2012). Spin–orbit coupling and zero-point motion are left out. Allowing for those, in our tests it usually beat HSE06 in main-group semiconductors above 1.5 eV (tetrahedral ones mostly within 0.3), copper and silver halides, and wide-gap ionic crystals, though there it stays too narrow. Narrower gaps were too wide, and transition-metal oxides' by up to 3 eV. The DFT code gives the levels and the moments, and our own scripts find the band edges among them.", "caveats": ["The 4f electrons of Sm are held in the core, so these bands lack their levels, some of which may really lie inside a gap.", "The authors of HISS fitted its three parameters partly to the band gaps of a small set of solids, and this crystal may have been among them.", "Our PAW files hold the 4f electrons of Sm in the core, as those of a trivalent ion, so its 4f moments and levels are left out unless a method treats that shell by name."]}, "notes": ["The DFT code calculated the crystal as relaxed in r²SCAN+rVV10, with no atom moved, in HISS, which has exact exchange only at middle range, on PBE: at most 36%, where two electrons are 0.8 Å apart, and none where they meet or are far apart.", "The 4f electrons of Sm are held in the core, so these bands lack their levels, some of which may really lie inside a gap."], "values": {"band_gap_by_HISS_in_eV": 3.25, "excess_of_the_least_direct_gap_over_the_band_gap_by_HISS_in_eV": 0.13}, "structure": {"cell": {"a": 10.365, "b": 18.595, "c": 8.753, "beta": 116.46}, "sites": [["K", "4a", 0, 0, 0], ["K", "4e", 0, 0.2362, 0.25], ["K", "4e", 0, 0.4957, 0.25], ["Sm", "4e", 0, 0.7435, 0.25], ["As", "8f", 0.219, 0.3785, 0.1047], ["S", "8f", 0.0118, 0.3576, 0.5161], ["S", "8f", 0.1833, 0.1755, 0.6488], ["S", "8f", 0.2005, 0.1714, 0.0618], ["S", "8f", 0.2456, 0.0085, 0.872]], "relaxed_in": "r²SCAN+rVV10", "starting_structure": "a measured one from the Crystallography Open Database"}, "notes_on_the_results": {"notes": ["Band gap (HISS): 3.25 eV, indirect, from the zone-boundary point k = (0, 1, 0) to Γ. The least direct gap is 3.38 eV, at the zone-boundary point k = (0, 1, 0). r²SCAN+rVV10's own gap is 2.00 eV, and its least direct gap is 2.13 eV. Here k is in the reciprocal axes of the conventional cell."]}, "run_times": {"this_calculation": ["HISS single point with band energies (28 atoms, 12 k-points, bands at 3 k-points): 3.9 min on 32 vCPUs (Intel Xeon)."]}}